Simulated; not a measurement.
{"formula": "ZnCrIrO6", "space_group": "P4_2nm", "property": "plasma frequency and Fermi velocity", "method": {"name": "r²SCAN", "program": "The DFT code and BoltzTraP2 26.3.1", "known_error": "In our tests on 28 metals, its plasma frequencies missed the measured ones by 13% in the median and were mostly too high, most of all in the magnets Fe and FeSn, at 1.7 and 2.6 times the measured."}, "notes": ["BoltzTraP2 interpolated the bands from 387 irreducible k-points. The sums over the Fermi surface are at 300 K, without spin–orbit coupling. The plasma frequency is Drude's, unscreened. All electrons are taken to have one mean free path λ, which isn't calculated. Correlations that make electrons heavier are left out.", "These are the figures of the magnetic order that is given, and can change much with that order.", "The remaining notes are on the crystal's structure and ground state.", "Without a U, r²SCAN can turn an insulating oxide or halide with moments into a metal.", "The magnetic orders were compared without spin–orbit coupling, which is strong on Ir, and can change which is lowest.", "r²SCAN can give a metal moments that are too large, or that the real one lacks, and can choose the wrong order."], "caution": "Some of these results are doubtful; see the notes after them.", "values": {"plasma_frequency_eV": 0.51, "rms_fermi_velocity_1e5_m_per_s": 1.17, "resistivity_times_mean_free_path_1e-16_ohm_m2": 251, "lowest_plasma_frequency_eV": 0.23, "highest_plasma_frequency_eV": 0.6, "resistivity_times_mean_free_path_along_best_axis_1e-16_ohm_m2": 185, "resistivity_times_mean_free_path_along_worst_axis_1e-16_ohm_m2": 860}, "structure": {"cell": {"a": 4.518, "c": 8.999}, "sites": [["Zn", "2a", 0, 0, 0], ["Cr", "2a", 0, 0, 0.3303], ["Ir", "2a", 0, 0, 0.6675], ["O", "4c", 0.1858, 0.1858, 0.4971], ["O", "4c", 0.2072, 0.2072, 0.822], ["O", "4c", 0.2025, 0.2025, 0.1739]], "relaxed_in": "r²SCAN", "starting_structure": "a calculated one from the Alexandria database"}, "ground_state": {"method": "r²SCAN", "program": "dft", "energy_above_hull_meV_per_atom": 135, "magnetic_order": "antiferromagnetic"}, "notes_on_the_results": {"notes": ["The plasma frequency is 0.60 eV in the ab plane and 0.23 along c, with a root mean square of 0.51. On their own k-mesh, these sums have 0.074 states per eV and atom at the Fermi level.", "The resistivity times λ is 185 × 10⁻¹⁶ Ω m² in the ab plane and 860 along c, with a harmonic mean of 251.", "In this method it has few carriers, whose number rests on a slight overlap of the bands, so these figures are only rough.", "The remaining notes are on the crystal's structure and ground state.", "Spin–orbit coupling takes the ground state's density of states at the Fermi level from 0.12 to 0.20 per eV per atom."]}, "run_times": {"this_property": ["r²SCAN single point with band energies, 8 runs (36 atoms, 243 k-points, spin-polarised): from 59 s (bands at 27 k-points) to 4.5 min (bands at 320 k-points) on 16 vCPUs (AMD EPYC), summing to 23 min.", "BoltzTraP2, band interpolation and Boltzmann transport, 4 runs (36 atoms, 22 bands): from 4 s (27 irreducible k-points) to 6 s (387 irreducible k-points) on 4 vCPUs (Intel Xeon), summing to 20 s.", "Together these used 6.3 vCPU-hours."]}}